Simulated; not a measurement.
{"formula": "Cu2SnP", "space_group": "Pmmn", "property": "orbital make-up of the electronic states", "method": {"name": "r²SCAN, with Löwdin's projections of the states", "program": "our DFT code", "known_error": "In our tests on 61 crystals, our DFT code and VASP agreed within 0.05 eV on a centre and 1 point on a share nine times in ten, but another choice of orbitals often changes a share by 10 to 60% of itself, and typically moves a centre by 0.1 eV, or by 0.3 for an early metal's d and 0.7 for a metal's p."}, "notes": ["Our DFT code projects the states on free atoms' orbitals, made orthogonal by Löwdin's method, and our own script averages over energy, so counts and shares are approximate.", "A shell's centre is the mean energy of the middle 80% of its filled states, over all its element's atoms, and its marks are the means around their 10% and 90% points. Its count includes its share of the bonds, so a formally empty shell has one too.", "Energies are from the Fermi level, and states are counted down to −12 eV, or −17 for Sn 5s, Sn 5p and P 3p. A shell may have gaps between its marks, so its centre is a mean and needn't be a level. Weight in a distant band can pull a mark far out, and the centre too.", "Densities of states are of both spins, and are converged to about 5%, except beside narrow peaks and in dips. Those at the Fermi level are averaged over about 0.1 eV, so beside a steep edge they take in its tail.", "The rest of the states lies in shells that aren't named, such as most elements' outer s, or in no orbital, as between the atoms. Most metals' empty p shells aren't projected on, so their neighbours' counts and shares take in part of that weight.", "These states are calculated without spin–orbit coupling, which would split Sn 5p.", "The remaining notes are on the crystal's structure and ground state.", "r²SCAN puts grey tin, the reference for Sn, about 0.1 eV per atom too far below white tin, the metal (against the real difference in Mehl et al., arXiv:2010.07168). So a metal's formation energy can be about 0.1 eV too high for each Sn atom, as our fit to measured intermetallics also finds, with a wide scatter. That changes its energy above the hull only where elemental Sn is a competing phase."], "values": {"filled_shells": {"Cu 3d": {"electrons_per_atom": 9.7, "centre_eV": -3.69, "lower_mark_eV": -5.0, "upper_mark_eV": -2.4}, "Sn 5s": {"electrons_per_atom": 1.7, "centre_eV": -7.1, "lower_mark_eV": -9.8, "upper_mark_eV": -1.6}, "Sn 5p": {"electrons_per_atom": 2.6, "centre_eV": -3.62, "lower_mark_eV": -8.2, "upper_mark_eV": -0.7}, "P 3p": {"electrons_per_atom": 3.9, "centre_eV": -3.92, "lower_mark_eV": -6.7, "upper_mark_eV": -0.7}}, "states_at_the_fermi_level_per_eV_per_atom": 0.42, "mean_states_per_eV_per_atom_in_ranges_from_the_fermi_level": {"−1.5 to 0 eV": 0.41, "−0.3 to 0 eV": 0.45, "0 to 0.3 eV": 0.36, "0 to 1.5 eV": 0.34}, "shares_at_the_fermi_level_percent": {"P 3p": 36, "Sn 5p": 24, "Cu 3d": 21, "Sn 5s": 8, "the rest": 12}, "states_at_the_fermi_level_per_eV_per_atom_of_its_element": {"Cu 3d": 0.17, "Sn 5s": 0.13, "Sn 5p": 0.41, "P 3p": 0.6}}, "structure": {"origin_choice": 2, "cell": {"a": 3.897, "b": 4.98, "c": 6.723}, "sites": [["Cu", "4e", 0.25, 0.0033, 0.2003], ["Sn", "2a", 0.25, 0.25, 0.5843], ["P", "2b", 0.25, 0.75, 0.8995]], "relaxed_in": "r²SCAN", "starting_structure": "a calculated one from the Alexandria database"}, "ground_state": {"method": "r²SCAN", "program": "our DFT code", "energy_above_hull_meV_per_atom": 110, "magnetic_order": "none"}, "notes_on_the_results": {"notes": ["Within 1.5 eV of the Fermi level the density of states, per eV and atom and averaged over about 0.1 eV, is highest (0.53) at the lower end of that range. Within 1.5 eV of the Fermi level it is lowest (0.29) at +0.40 eV."]}, "run_times": {"this_property": ["Our DFT code, r²SCAN single point with density of states (8 atoms, 378 k-points, 2,210-point k-mesh for the density of states): 19 s on 16 vCPUs (AMD EPYC)."]}}